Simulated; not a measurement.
{"material": "amorphous Si₈₃Ba₁₇ oxide", "nominal_atomic_percent": {"Ba": 6.01, "O": 64.66, "Si": 29.33}, "how_its_cells_were_made": "The learned potential PET-MAD-S 1.6 cooled 6 melts of about 99 atoms (starting temperature 4300 to 4500 K) at 94 to 98 K/ps, with its pressure corrected to DFT's, to 45% of their starting temperature, and then to 300 K in a few ps. VASP, in r²SCAN+rVV10 without spin, then relaxed each glass's atoms and volume at 0 K. Springs kept the hot anions from pairing. So fast a quench leaves more disorder than a real glass has, and the composition may really crystallise or unmix.", "cell": "Number 4 of 6. One cell's values scatter about the glass's.", "atoms_in_the_cell": {"Ba": 6, "O": 64, "Si": 29}, "structure": {"method": "A learned potential's quench, last relaxed in r²SCAN+rVV10 by our DFT code.", "cubic_cell_side_angstrom": 11.62, "positions_angstrom": {"Ba": [[10.17, 2.12, 9.22], [7.57, 4.07, 11.52], [8.65, 8.09, 5.64], [4.44, 4.89, 2.3], [2.45, 4.55, 9.85], [5.91, 0.81, 9.07]], "O": [[11.29, 10.34, 3.33], [2.22, 9.1, 8.04], [8.15, 5.65, 6.37], [2.96, 2.22, 7.41], [6.22, 4.37, 4.6], [6.45, 11.41, 6.44], [7.53, 3.99, 8.4], [6.21, 8.11, 5.21], [5.67, 6.31, 0.76], [5.35, 8.11, 2.68], [2.56, 0.03, 8.68], [9.8, 6.2, 11.35], [0.48, 8.1, 2.14], [9.92, 4.92, 8.34], [10.03, 3.64, 11.34], [5.75, 5.83, 9.23], [4.37, 9.96, 6.87], [1.32, 2.24, 9.58], [2.71, 8.29, 0.96], [8.3, 2.64, 4.24], [8.25, 0.59, 8.08], [3.98, 3.18, 5.13], [5.32, 3.29, 9.58], [10.7, 1.48, 5.14], [7.77, 9.59, 7.83], [1.4, 6.04, 5.15], [4.11, 0.63, 5.66], [9.93, 11.38, 10.69], [3.04, 9.84, 10.45], [9.65, 8.85, 2.05], [6.61, 3.52, 2.23], [10.57, 6.51, 4.08], [2.13, 9.54, 3.46], [8.44, 5.09, 3.29], [3.79, 7.3, 10.31], [5.13, 10.32, 4.28], [0.52, 1.15, 7.34], [7.43, 9.54, 3.29], [9.04, 10.66, 5.87], [5.2, 4.4, 7.11], [10.56, 3.93, 4.34], [10.33, 8.8, 10.94], [7.53, 10.27, 10.32], [5.09, 8.96, 0.26], [9.31, 3.18, 6.61], [0.02, 10.34, 0.78], [8.44, 7.73, 9.62], [7.43, 8.3, 0.99], [10.92, 6.66, 6.64], [10.69, 5.02, 1.9], [8.27, 10.88, 1.11], [0.92, 11.02, 5.47], [7.73, 1.24, 10.93], [0.73, 5.14, 11.47], [0.98, 5.18, 8.07], [4.22, 7.39, 7.76], [1.75, 1.8, 5.11], [2.98, 8.08, 5.66], [0.29, 8.48, 5.1], [0.54, 10.34, 9.74], [4.06, 5.7, 5.01], [11.02, 7.11, 9.16], [2.75, 7.0, 3.21], [5.97, 8.47, 9.36]], "Si": [[10.07, 5.13, 3.35], [8.17, 9.45, 1.86], [3.47, 8.65, 7.08], [11.05, 10.22, 10.9], [5.9, 7.84, 1.15], [8.68, 4.55, 7.32], [6.0, 8.97, 3.92], [8.04, 11.06, 6.99], [7.4, 3.84, 3.57], [5.07, 10.95, 5.76], [2.07, 8.27, 2.42], [11.14, 9.41, 2.02], [0.49, 0.95, 5.72], [0.03, 6.88, 5.24], [2.83, 6.72, 4.83], [0.78, 9.85, 4.39], [11.22, 5.91, 8.08], [1.82, 1.45, 8.33], [9.7, 2.77, 5.08], [4.98, 7.23, 9.17], [4.94, 4.43, 5.55], [5.94, 4.34, 8.56], [3.64, 8.61, 11.3], [8.33, 11.42, 11.19], [7.49, 9.01, 9.3], [2.06, 10.21, 9.21], [10.83, 4.94, 0.25], [9.9, 7.39, 10.28], [3.2, 1.94, 5.82]]}}, "density": {"method": "The volume that VASP's r²SCAN+rVV10 gave after the learned potential's quench.", "known_error": "It was 4% from the measured density (root mean square) in 45 oxide glasses and dense films.", "g_per_cm3": 2.82}, "thermal_conductivity": {"method": "Calculated by the harmonic theory of Allen and Feldman, in r²SCAN+rVV10 without spin, by our plane-wave PAW DFT code. That relaxed the cell's atoms again at its volume, to 0.003 eV/Å, and found its force constants by perturbation theory, at 500 eV and Γ. They were interpolated to 4×4×4 wavevectors, with the long-ranged forces of the Born charges. A mode's diffusivity sums its couplings to the others by the heat flux, and we gave that sum's delta function a Gaussian's standard deviation of 1.4 meV, which is four spacings of the lower half of the modes. The modes have Bose–Einstein statistics, and the structure is frozen at every temperature. Anharmonicity, the long free paths of sound waves, any electrons' heat and a film's interfaces are left out.", "known_error": "It usually reads low, and it failed its check on films. For about 55 bulk oxide glasses at room temperature, it gave a median 0.8 of the measured value, and 0.65 to 1.1 for eight in ten. About a quarter of those were measured as diffusivities, which we multiplied by our own heat capacities. For 19 oxide and nitride films the median was 0.8 too, but that range was 0.5 to 1.6, and it predicted the changes between one laboratory's films no better than assuming none. In–Zn and In–Ga–Zn oxides read 0.45 to 0.75, and no oxide of Hf or Zr could be checked. Other temperatures are nearly unchecked, and the cold values can be much lower still, as Si₃N₄'s was at 100 K.", "at_300_k_w_per_m_k": 0.686, "along_x_y_and_z_at_300_k_w_per_m_k": [0.766, 0.54, 0.753], "by_temperature_w_per_m_k": {"100 K": 0.358, "150 K": 0.483, "200 K": 0.572, "250 K": 0.637, "300 K": 0.686, "400 K": 0.755, "500 K": 0.799, "600 K": 0.828}}, "dielectric_response": {"method": "Perturbation theory in r²SCAN+rVV10 by our DFT code, on a shifted 2×2×2 mesh, with the ions' part from the harmonic modes at Γ. One soft mode can dominate that part in a cell.", "known_error": "These weren't themselves checked against measurements. In 356 oxide cells both constants were a median 2% above those of a method in VASP, whose static constant erred by about 25% against measured oxides. That one was 1.6 to 1.8 times too high for five of nine films with much La or Zr, and only 0.4 to 0.6 of the four highest measured constants, those of Nb₂O₅, SrTa₂O₆, LaLuO₃ and a bismuth borate.", "electronic_dielectric_constant": 2.32, "static_dielectric_constant": 5.77, "mean_born_charges_e": {"Ba": 2.51, "O": -1.67, "Si": 3.17}}, "run_times": ["r²SCAN+rVV10 relaxation, perturbation theory with a field and Allen–Feldman sums in our DFT code (99 atoms): 463 s on 16 vCPUs (AMD EPYC)."]}